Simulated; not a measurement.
{"formula": "Ni3Mn2V(PO4)6", "space_group": "P1", "property": "orbital make-up of the electronic states", "method": {"name": "r²SCAN+U (U = 2.4 eV on Ni, 1.7 eV on Mn and 1 eV on V), with Löwdin's projections of the states", "program": "our DFT code", "known_error": "In our tests on eleven compounds of Cr to Ni, VASP's U, which acts on other orbitals than our DFT code's, gave the d states 1 to 9 points more of the valence edge, in one made the lowest empty state another band's, and moved the d states' centre up by up to 0.4 eV and the anion's p down by up to 0.6 in the five where those were compared, while another choice of orbitals often changes a share by 10 to 60% of itself."}, "notes": ["Our DFT code projects the states on free atoms' orbitals, made orthogonal by Löwdin's method, and our own script averages over energy, so counts and shares are approximate.", "A shell's centre is the mean energy of the middle 80% of its filled states, over all its element's atoms, and its marks are the means around their 10% and 90% points. Its count includes its share of the bonds, so a formally empty shell has one too.", "What a shell has below the lowest energy that is counted, as in the 2s bands of N, O and F, is left out, so its count can be short.", "Energies are from the valence-band top, and states are counted down to −12 eV. A shell may have gaps between its marks, so its centre is a mean and needn't be a level. Weight in a distant band can pull a mark far out, and the centre too.", "The U lowers the filled states of the shell that it acts on and raises the empty ones, so these figures depend on its size.", "The shares of the highest filled and the lowest empty state are means over any states that are degenerate with them. Those within 0.3 eV can differ, since a flatter band nearby can outweigh that state.", "The rest of the states lies in shells that aren't named, such as most elements' outer s, or in no orbital, as between the atoms. Most metals' empty p shells aren't projected on, so their neighbours' counts and shares take in part of that weight.", "The remaining notes are on the crystal's structure and ground state.", "In our tests on oxides, the gap in r²SCAN with a U missed measured ones by 0.5 eV on average, and was about as often too wide as too narrow.", "r²SCAN+U can choose the wrong magnetic order, or give one to a crystal that really has none.", "With a U, an order of the d orbitals can distort a crystal far more than it really does."], "caution": "The crystal's structure or ground state is in some doubt; see the notes after the results.", "values": {"filled_shells": {"Ni 3d": {"electrons_per_atom": 8.1, "centre_eV": -2.52, "lower_mark_eV": -5.5, "upper_mark_eV": -0.6}, "Mn 3d": {"electrons_per_atom": 4.9, "centre_eV": -3.94, "lower_mark_eV": -6.4, "upper_mark_eV": -1.5}, "V 3d": {"electrons_per_atom": 2.9, "centre_eV": -4.84, "lower_mark_eV": -8.5, "upper_mark_eV": -1.5}, "P 3p": {"electrons_per_atom": 1.0, "centre_eV": -5.51, "lower_mark_eV": -7.5, "upper_mark_eV": -2.2}, "O 2p": {"electrons_per_atom": 5.0, "centre_eV": -3.46, "lower_mark_eV": -7.3, "upper_mark_eV": -0.7}}, "shares_within_0.3_eV_of_the_valence_band_top_percent": {"O 2p": 70, "Ni 3d": 24, "Mn 3d": 3, "P 3p": 1, "the rest": 2}, "shares_within_0.3_eV_of_the_conduction_band_bottom_percent": {"O 2p": 62, "Mn 3d": 17, "Ni 3d": 16, "V 3d": 1, "P 3p": 1, "the rest": 4}, "shares_of_the_highest_filled_state_percent": {"O 2p": 74, "Ni 3d": 20, "Mn 3d": 3, "P 3p": 1, "the rest": 3}, "shares_of_the_lowest_empty_state_percent": {"O 2p": 69, "Ni 3d": 21, "Mn 3d": 3, "P 3p": 1, "the rest": 5}, "other_spins_edge_below_the_valence_band_top_eV": 0.17, "other_spins_edge_above_the_conduction_band_bottom_eV": 1.17, "top_and_bottom_have_opposite_spins": false}, "structure": {"cell": {"a": 8.204, "b": 8.206, "c": 8.529, "alpha": 118.18, "beta": 92.62, "gamma": 117.43}, "sites": [["Ni", "1a", 0, 0, 0], ["Ni", "1a", 0.2225, 0.5784, 0.7977], ["Ni", "1a", 0.7249, 0.579, 0.3001], ["Mn", "1a", 0.3634, 0.2896, 0.6538], ["Mn", "1a", 0.8544, 0.2849, 0.1429], ["V", "1a", 0.5059, 0.9874, 0.4902], ["P", "1a", 0.1157, 0.8089, 0.6123], ["P", "1a", 0.3126, 0.4932, 0.1102], ["P", "1a", 0.415, 0.0761, 0.1837], ["P", "1a", 0.6139, 0.7717, 0.6882], ["P", "1a", 0.816, 0.4903, 0.8946], ["P", "1a", 0.9115, 0.0789, 0.3962], ["O", "1a", 0.066, 0.9457, 0.7652], ["O", "1a", 0.1094, 0.3428, 0.1071], ["O", "1a", 0.1111, 0.2518, 0.5564], ["O", "1a", 0.189, 0.6885, 0.6493], ["O", "1a", 0.2515, 0.1042, 0.1556], ["O", "1a", 0.2751, 0.9796, 0.5727], ["O", "1a", 0.305, 0.456, 0.9173], ["O", "1a", 0.3687, 0.7359, 0.2673], ["O", "1a", 0.3902, 0.8638, 0.0373], ["O", "1a", 0.4477, 0.12, 0.3886], ["O", "1a", 0.4552, 0.591, 0.7084], ["O", "1a", 0.4664, 0.4695, 0.1769], ["O", "1a", 0.5265, 0.8694, 0.6137], ["O", "1a", 0.6065, 0.3013, 0.732], ["O", "1a", 0.6207, 0.2605, 0.2102], ["O", "1a", 0.6903, 0.6647, 0.5456], ["O", "1a", 0.7436, 0.0898, 0.4767], ["O", "1a", 0.7591, 0.9738, 0.8827], ["O", "1a", 0.8026, 0.4468, 0.0565], ["O", "1a", 0.8372, 0.7033, 0.9533], ["O", "1a", 0.8687, 0.8535, 0.3179], ["O", "1a", 0.9043, 0.1333, 0.2474], ["O", "1a", 0.9582, 0.62, 0.4132], ["O", "1a", 0.9654, 0.4524, 0.821]], "relaxed_in": "r²SCAN+U (U = 2.4 eV on Ni, 1.7 eV on Mn and 1 eV on V)", "starting_structure": "a calculated one from the Materials Project"}, "ground_state": {"method": "r²SCAN+U", "program": "our DFT code", "energy_above_hull_meV_per_atom": 118, "magnetic_order": "ferromagnetic", "kind_of_order_is_decided_in_this_method": false}, "notes_on_the_results": {"notes": ["The remaining notes are on the crystal's structure and ground state.", "The electrons with a U may settle in several states, and this is the lowest that a search found in this cell.", "Another order lies too close to the ground state for the kind of order to be decided.", "r²SCAN+U can leave a compound of trivalent Mn without a gap, and in another magnetic order, where the real one is an insulating antiferromagnet.", "The search for its ground state included starts in which octahedra of Mn had been given a Jahn–Teller distortion, and the lowest state came from those. Other distortions weren't searched for, so the crystal may be unstable against one.", "Its competing phases had fewer starts in their searches, so one with Mn may have a lower state too, which would raise the energy above the hull."]}, "run_times": {"this_property": ["Our DFT code, r²SCAN+U single point with density of states (36 atoms, 100 k-points, 576-point k-mesh for the density of states, spin-polarised): 15 min on 16 vCPUs (Intel Xeon)."]}}